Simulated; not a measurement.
{"formula": "Zr3NiSb7", "space_group": "Pnma", "property": "optical response and colour of a metal", "method": {"name": "r²SCAN", "program": "dft", "known_error": "In our tests on 21 metals, its reflectance near 633 nm missed the measured one by 4 percentage points in the median, but by 19 to 28 in copper, TiN and AuAl₂, and in an earlier test by 38 in VN."}, "notes": ["The spectrum is that of independent particles, without local fields or spin–orbit coupling. The free electrons' damping isn't calculated, but taken as 0.1 eV. The transitions between bands are smeared by 0.1 eV, and their lifetimes, which would smooth peaks and dips, are left out.", "A reflectance is a flat surface's at normal incidence, and the colour is that of its mirror reflection in daylight. They and ε are means over polarisations. The film is free-standing and has that mean ε, and the sunlight is AM1.5G. The sphere is far smaller than the wavelength, and a value for a range is a mean over photon energy.", "The lowest plasmon is taken as the first energy at which ε₁ rises through zero with an ε₂ under 2, or under 5 if that zero is sharp. The strongest peak of energy loss can lie far higher. Over 8 eV ε₁ often grazes zero, so the plasmon can be many eV wide, and another zero could have counted. Its energy hasn't been tested against measurement."], "structure": {"cell": {"a": 17.617, "b": 3.953, "c": 14.439}, "sites": [["Zr", "4c", 0.1077, 0.25, 0.0896], ["Zr", "4c", 0.1294, 0.25, 0.5291], ["Zr", "4c", 0.1533, 0.25, 0.8089], ["Ni", "4c", 0.0619, 0.25, 0.3112], ["Sb", "4c", 0.209, 0.25, 0.3136], ["Sb", "4c", 0.2528, 0.25, 0.9779], ["Sb", "4c", 0.272, 0.25, 0.6449], ["Sb", "4c", 0.4098, 0.25, 0.175], ["Sb", "4c", 0.4294, 0.25, 0.439], ["Sb", "4c", 0.4626, 0.25, 0.9229], ["Sb", "4c", 0.4782, 0.25, 0.7028]], "relaxed_in": "r²SCAN", "starting_structure": "a measured one from the Crystallography Open Database"}, "values": {"unscreened_plasma_energy_of_free_electrons_eV": 2.04, "least_unscreened_plasma_energy_over_polarisations_eV": 0.82, "polarisation_of_plasmon_and_onset": "along b", "lowest_plasmon_eV": 16.95, "interband_onset_eV": null, "reflectance_percent": {"450 nm": 54, "550 nm": 53, "633 nm": 55, "650 nm": 55}, "permittivity_at_633_nm": {"ε1": 8.0, "ε2": 27}, "interband_ε2": {"0.5 eV": 37, "0.75 eV": 34, "1 eV": 33, "1.25 eV": 33, "1.5 eV": 28, "2 eV": 26, "3 eV": 21, "5 eV": 11}, "colour_CIELAB": {"L*": 78, "a*": 2, "b*": 0, "C*": 2}, "sunlight_absorbed_by_an_opaque_piece_percent": 44, "daylight_through_a_10_nm_film_percent": 18, "width_of_hyperbolic_range_eV": 0.0, "absorption_of_a_small_sphere_in_water_um2_per_um3": {"400 to 700 nm": 9.9, "700 to 1350 nm": 3.5}, "mean_interband_ε2_from_800_to_2500_nm": 33}, "ground_state": {"method": "r²SCAN", "program": "dft", "energy_above_hull_meV_per_atom": 14, "magnetic_order": "none"}, "notes_on_the_results": {"notes": ["The free electrons' plasma energy is 2.04 eV (0.8 along a, 2.8 along b and 2.1 along c). The plasmon is given for light polarised along b, where the crystal conducts best. That polarisation's ε₁ first rises through zero at 0.54 eV, but with an ε₂ of 35 that is too damped to count as a plasmon. The lowest zero that is sharp, or has little loss, is the plasmon at 16.95 eV.", "For light polarised along b, the ε₂ of the transitions between bands is already over 1 at 0.3 eV, the lowest energy that is looked at, so no onset is given. A clear window, in which it stays under 1 just above the plasmon, is looked for only where the plasmon lies under 5 eV.", "At 633 nm, depending on the polarisation, it reflects 55% along a, 53% along b and 58% along c, a contrast of 6 points by the unrounded values.", "The absorption of a small sphere of it in water has no strong, clear peak between 0.5 and 5 eV, but rises to 46 μm² per μm³ by 5 eV. The sphere's plasmon needs ε₁ near −3.5 and a small ε₂.", "From 2.77 eV to 3.73 eV, ε₁ is negative for one polarisation and positive for another, and that is the widest of several such stretches. But to count as hyperbolic it has to be larger in size than ε₂ in both, and no such range is 0.05 eV wide. Within that stretch it comes nearest at 3.48 eV, where ε is −0.03 + 20i along a, 2.1 + 18i along b and −3.5 + 19i along c."]}, "run_times": {"this_property": ["r²SCAN single point with independent-particle optics (44 atoms, 72 k-points, 680 bands, k·p interpolation between the k-points): 6.0 min on 16 vCPUs (AMD EPYC)."]}}